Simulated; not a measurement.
{"formula": "La8InAl7O24", "space_group": "Pm-3m", "property": "effective masses", "method": {"name": "r²SCAN without spin–orbit coupling or phonons, as the bare bands' conductivity masses, averaged over each edge's carriers at 300 K", "program": "The DFT code and BoltzTraP2 26.3.1", "known_error": "In our tests against HSE06 with spin–orbit coupling, r²SCAN's mean masses were 8% off for the electrons of 12 semiconductors and 13% off for the holes of nine, which were mostly too light."}, "notes": ["The distance to the next band is the least at one k-point, among the states within 0.1 eV of the edge.", "The calculated cell is nearly 8 copies of a smaller one. That folds the bands, so the next band can be the same one, brought from another wavevector.", "The remaining notes are on the crystal's structure and ground state.", "The gap in r²SCAN is typically 20 to 30% too narrow, by our tests."], "structure": {"cell": {"a": 7.663}, "sites": [["La", "8g", 0.2528, 0.2528, 0.2528], ["In", "1a", 0, 0, 0], ["Al", "1b", 0.5, 0.5, 0.5], ["Al", "3c", 0, 0.5, 0.5], ["Al", "3d", 0.5, 0, 0], ["O", "6e", 0.2667, 0, 0], ["O", "6f", 0.2517, 0.5, 0.5], ["O", "12h", 0.2527, 0.5, 0]], "relaxed_in": "r²SCAN", "starting_structure": "a calculated one from the Materials Project"}, "values": {"electron_mass_mₑ": 0.62, "electron_density_of_states_mass_mₑ": 0.96, "effective_density_of_conduction_states_at_300_K_per_cm3": 2.3e+19, "distance_to_the_next_conduction_band_eV": 0.0, "hole_mass_mₑ": 1.7, "hole_density_of_states_mass_mₑ": 6.2, "effective_density_of_valence_states_at_300_K_per_cm3": 3.9e+20, "distance_to_the_next_valence_band_eV": 0.0}, "ground_state": {"method": "r²SCAN", "program": "dft", "energy_above_hull_meV_per_atom": 47, "magnetic_order": "none"}, "notes_on_the_results": {"notes": ["Two bands meet at the conduction bottom, to within 5 meV.", "Three bands meet at the valence top, to within 5 meV."]}, "run_times": {"this_property": ["r²SCAN single point with band energies, 6 runs (40 atoms, 3×3×3 k-mesh): from 9 s (bands at 14 k-points) to 70 s (bands at 320 k-points) on 16 vCPUs (AMD EPYC), summing to 3.5 min.", "r²SCAN single point with band energies (40 atoms, 3×3×3 k-mesh, bands at 1 k-point): 10 s on 4 vCPUs (AMD EPYC).", "BoltzTraP2, band interpolation and Boltzmann transport (40 atoms, 11 bands, 259 irreducible k-points): 8 s on 4 vCPUs (AMD EPYC).", "Together these used 57 vCPU-minutes."]}}